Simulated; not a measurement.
{"formula": "RbRhUS3", "space_group": "Cmcm", "property": "orbital make-up of the electronic states", "method": {"name": "r²SCAN, with Löwdin's projections of the states", "program": "our DFT code", "known_error": "In our tests on 61 crystals, our DFT code and VASP agreed within 0.05 eV on a centre and 1 point on a share nine times in ten, but another choice of orbitals often changes a share by 10 to 60% of itself, and typically moves a centre by 0.1 eV, or by 0.3 for an early metal's d and 0.7 for a metal's p."}, "notes": ["Our DFT code projects the states on free atoms' orbitals, made orthogonal by Löwdin's method, and our own script averages over energy, so counts and shares are approximate.", "A shell's centre is the mean energy of the middle 80% of its filled states, over all its element's atoms, and its marks are the means around their 10% and 90% points. Its count includes its share of the bonds, so a formally empty shell has one too.", "Energies are from the Fermi level, and states are counted down to −12 eV, or −17 for Rb 4p, U 6d and S 3p. A shell may have gaps between its marks, so its centre is a mean and needn't be a level. Weight in a distant band can pull a mark far out, and the centre too.", "In reality the 5f states of U are much changed by spin–orbit coupling and by correlation, which are left out, so their figures are only a rough guide.", "Densities of states are of both spins, and are converged to about 5%, except beside narrow peaks and in dips. Those at the Fermi level are averaged over about 0.1 eV, so beside a steep edge they take in its tail.", "The empty d shell of Rb isn't projected on, though those of Ca, Sr and Ba are. So the other atoms' figures take in part of that weight, and can read up to about a fifth higher than they would beside one of those three.", "The rest of the states lies in shells that aren't named, such as most elements' outer s, or in no orbital, as between the atoms. Most metals' empty p shells aren't projected on, so their neighbours' counts and shares take in part of that weight.", "The d shell of U is wide enough to take in part of the neighbours' states, so its weight in the filled states and at the Fermi level can be too high.", "These states are calculated without spin–orbit coupling, which would split Rb 4p.", "The remaining notes are on the crystal's structure and ground state.", "A partly filled 5f shell has several states in r²SCAN, and a calculation can end in one that is up to 0.1 eV per atom above the lowest, with another gap and another ranking of the magnetic orders.", "The ground state's moments on uranium are the spins alone, without the orbital moments that spin–orbit coupling brings. The real moments on uranium, and their order, may be quite different, or they may vanish.", "r²SCAN puts the filled 5f levels of uranium too high and the empty ones too low, which can close a gap.", "r²SCAN can give a metal moments that are too large, or that the real one lacks, and can choose the wrong order."], "caution": "The crystal's structure or ground state is in some doubt; see the notes after the results.", "structure": {"cell": {"a": 3.752, "b": 15.052, "c": 10.239}, "sites": [["Rb", "4c", 0, 0.2588, 0.25], ["Rh", "4c", 0, 0.5347, 0.25], ["U", "4a", 0, 0, 0], ["S", "4c", 0, 0.9445, 0.25], ["S", "8f", 0, 0.3767, 0.5535]], "relaxed_in": "r²SCAN", "starting_structure": "a calculated one from the Alexandria database"}, "values": {"filled_shells": {"Rb 4p": {"electrons_per_atom": 6.0, "centre_eV": -11.49, "lower_mark_eV": -11.9, "upper_mark_eV": -11.4}, "Rh 4d": {"electrons_per_atom": 8.1, "centre_eV": -2.43, "lower_mark_eV": -5.0, "upper_mark_eV": -0.5}, "U 6d": {"electrons_per_atom": 2.8, "centre_eV": null, "lower_mark_eV": null, "upper_mark_eV": -1.0}, "U 5f": {"electrons_per_atom": 2.9, "centre_eV": -1.01, "lower_mark_eV": -3.4, "upper_mark_eV": -0.2}, "S 3p": {"electrons_per_atom": 4.4, "centre_eV": -3.6, "lower_mark_eV": -5.4, "upper_mark_eV": -1.3}}, "states_at_the_fermi_level_per_eV_per_atom": 0.33, "mean_states_per_eV_per_atom_in_ranges_from_the_fermi_level": {"−1.5 to 0 eV": 0.78, "−0.3 to 0 eV": 0.54, "0 to 0.3 eV": 0.3, "0 to 1.5 eV": 0.86}, "shares_at_the_fermi_level_percent": {"U 5f": 51, "Rh 4d": 31, "S 3p": 12, "U 6d": 4, "the rest": 2}, "states_at_the_fermi_level_per_eV_per_atom_of_its_element": {"Rh 4d": 0.61, "U 6d": 0.071, "U 5f": 1.02, "S 3p": 0.078}}, "ground_state": {"method": "r²SCAN", "program": "our DFT code", "energy_above_hull_meV_per_atom": 18, "magnetic_order": "antiferromagnetic", "kind_of_order_is_decided_in_this_method": false}, "notes_on_the_results": {"notes": ["Part of U 6d lies far down, among the s bands, which pull its lower mark down to −13.2 eV, and can pull its centre too, which comes out at −4.62 eV, so neither is given as a value.", "Within 1.5 eV of the Fermi level the density of states, per eV and atom and averaged over about 0.1 eV, is highest (1.68) at the upper end of that range. Within 1.5 eV of the Fermi level it is lowest (0.24) at +0.10 eV.", "The remaining notes are on the crystal's structure and ground state.", "The magnetic order is undecided, since the lowest states are too close to rank with confidence.", "Spin–orbit coupling takes the ground state's density of states at the Fermi level from 0.33 to 0.40 per eV per atom."]}, "run_times": {"this_property": ["Our DFT code, r²SCAN single point with density of states (12 atoms, 400 k-points, 2,268-point k-mesh for the density of states, spin-polarised): 3.1 min on 16 vCPUs (AMD EPYC)."]}}